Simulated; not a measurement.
{"material": "amorphous SiO₂/largely crystalline HfO₂ with an oxide layer of 75% Sr and 25% Al", "family": "dipole layers between amorphous silica and largely crystalline hafnia", "design": {"dopant": "Al", "codopant": "Sr", "share": 75}, "added_cations_1e14_per_cm2": {"Al": 1.81, "Sr": 5.44}, "method": "Learned potentials made this structure. NEP89 quenched the two films, and PET-MAD relaxed them, and then, with every mass set to 25 u, melted the middle of the stack at 5000 K, held it at 3200 K for 4.5 ps, cooled it to 1400 K in 9 ps and then to 100 K, and relaxed it. r²SCAN at 500 eV (PAW, Γ point, dipole correction) then relaxed it for up to 12 steps, towards 0.12 eV/Å. Atoms tagged 0 stayed where the potentials put them, and those tagged 2 moved as one body. The undoped stacks' and crystalline oxides' values were calculated beforehand in the DFT code, with the same PAW files. A threshold shift is the vacuum step of a blank, which is the same stack with a layer of HfO₂, less this stack's.", "check_against_measurements": "This method missed its check: for six elements, differences between mean shifts were 0.32 V off, where 0.25 was allowed and predicting no change gives 0.44. That supports a large change's direction, and not its size. The other quantities are unchecked. Measured with Al alone, in other stacks: +40 mV for each 10¹⁴/cm² (Suarez-Segovia et al., IEEE Electron Device Letters), and +0.12 V for 0.56 nm of its oxide (Zheng et al., IEEE Transactions on Electron Devices, 2022). Measured with Sr alone, in other stacks: the most negative of five caps of unknown dose (Kirsch et al., Applied Physics Letters, 2008), whose shifts were 0.25 to 0.6 V in size (Sivasubramani et al., VLSI Symposium 2007).", "limits": "There is no silicon channel, gate metal or fixed charge, and the layer was put at the interface by hand. The potentials have no explicit long-range electrostatics. PET-MAD's energies favour large dipoles more than r²SCAN's do, so it probably exaggerates differences between layers. The slab's free faces can set its gap. The melt's height is fixed by an assumed volume for each oxide, which the added thickness mostly repeats.", "note": "This is one small glass. Its step scatters from glass to glass by 0.6 to 1.2 V, depending on the layer, so only the mean of many is a prediction. A state's shares are as the DFT code divides it among the atoms, and another division would give other shares.", "zero_of_the_shifts": "The blank only adds HfO₂ to HfO₂, which should shift nothing, yet its vacuum step lies 0.26 ± 0.05 V from that of the stack with no layer, for an unknown cause. So the zero of these shifts is unsure by about that much, and those from the blank were mostly more negative than the measured ones.", "threshold_shift_of_all_cells_V": {"mean": -0.864, "standard_error": 0.083, "cells": 128, "mean_from_the_stack_with_no_layer": -0.599}, "r2SCAN": {"vacuum_step_hafnia_less_silica_eV": -1.117, "slab_gap_eV": 4.311, "highest_filled_state_shares": {"Si": 0.02, "O": 0.95, "Hf": 0.02, "Sr": 0.01, "Al": 0.0}, "lowest_empty_state_shares": {"Si": 0.0, "O": 0.39, "Hf": 0.61, "Sr": 0.0, "Al": 0.0}, "threshold_shift_V": -1.285, "largest_force_left_eV_per_angstrom": 0.12, "dopants": {"Al": {"effective_coordination_number": 3.98, "oxygen_bond_angstrom": 1.777, "share_of_its_oxygens_on_Si": 0.38, "share_of_its_oxygens_on_Hf": 0.75}, "Sr": {"effective_coordination_number": 5.11, "oxygen_bond_angstrom": 2.509, "share_of_its_oxygens_on_Si": 0.56, "share_of_its_oxygens_on_Hf": 0.48}}, "Si_O_Si_bridges": 41, "oxygens_on_one_Si": 14, "O_O_bonds": 0}, "structure_from_the_learned_potentials": {"cell_angstrom": [10.5, 10.5, 29.0], "elements": "Si O O O O O Si Si Si O O Si O O O O Si O Si O O Si Si O O O Si O O Si O O Si Si O Si O Si O O Si Si Si O O O O O Si O O O O O O O O O Si O O O Si O Si O Si O O O Si O Hf Hf Hf O O O O O O O O O O O O Hf Hf Hf O O Hf Hf Hf O Hf Hf O Hf Hf O O O O O Hf O O O Hf Hf O Hf O O O Hf O Hf O O O O O O O O Hf O O O O O O Hf Hf Hf O Hf O O O O Sr Sr Al Sr O O O Al O O Sr O O O Sr O Sr", "tags": "11100010111010010101100000010100011110001100100101010010101101101001010122221122211221111112112221212121112211112111221221111222221221212221112211111111111111111", "positions_angstrom": [[8.498, 4.316, 11.241], [9.081, 5.246, 9.919], [4.172, 0.525, 9.799], [1.648, 9.165, 5.64], [3.771, 7.743, 5.262], [7.476, 1.032, 5.903], [0.438, 3.343, 12.775], [8.667, 5.42, 8.316], [7.658, 1.59, 11.484], [4.447, 0.865, 12.594], [3.74, 5.295, 11.171], [5.131, 8.196, 6.049], [1.513, 10.288, 14.803], [7.151, 5.95, 8.196], [3.136, 3.356, 7.206], [8.352, 0.141, 11.619], [9.757, 3.975, 6.294], [8.497, 2.78, 10.704], [4.71, 3.02, 7.178], [3.383, 2.679, 11.038], [1.935, 4.279, 9.43], [0.182, 9.459, 6.256], [2.316, 7.725, 5.959], [6.136, 0.165, 7.926], [9.752, 8.157, 5.919], [8.655, 4.036, 7.483], [6.038, 0.501, 6.366], [2.237, 0.208, 11.498], [9.465, 2.635, 5.489], [2.664, 4.119, 10.884], [4.958, 1.707, 6.24], [1.26, 6.576, 5.539], [10.224, 6.617, 6.104], [3.631, 1.04, 11.264], [4.874, 3.189, 15.392], [4.853, 4.876, 15.622], [0.012, 0.165, 10.129], [5.891, 5.716, 7.208], [1.317, 1.88, 8.507], [0.708, 3.971, 7.011], [5.521, 1.166, 9.146], [3.551, 6.961, 11.433], [0.189, 0.71, 8.666], [9.818, 6.382, 7.675], [7.249, 2.139, 12.922], [0.458, 9.828, 7.832], [9.933, 0.17, 5.54], [7.159, 4.936, 11.794], [9.016, 1.282, 6.257], [1.608, 4.24, 12.088], [6.062, 6.858, 6.034], [0.292, 1.947, 11.955], [9.345, 1.273, 7.877], [4.539, 5.926, 8.099], [3.476, 7.568, 9.903], [2.402, 7.455, 7.569], [6.081, 5.233, 16.64], [9.585, 5.311, 5.366], [4.299, 1.983, 16.31], [2.148, 7.327, 12.115], [4.741, 8.423, 7.62], [0.062, 9.745, 12.5], [8.914, 9.554, 12.684], [5.104, 2.772, 8.722], [0.648, 0.436, 11.584], [5.697, 9.625, 5.543], [1.774, 3.389, 8.076], [9.663, 4.337, 12.441], [5.662, 4.224, 6.608], [4.739, 7.655, 12.219], [3.788, 7.325, 8.376], [6.484, 1.333, 10.397], [4.379, 4.615, 23.298], [7.88, 9.868, 23.316], [6.129, 1.951, 22.201], [7.879, 0.836, 21.924], [3.973, 10.155, 17.933], [7.89, 10.191, 16.949], [6.131, 8.574, 23.685], [4.38, 3.362, 21.713], [7.883, 8.617, 21.731], [7.646, 7.35, 18.09], [4.289, 2.375, 17.916], [6.127, 5.763, 23.73], [6.126, 0.517, 23.737], [10.062, 1.155, 16.052], [6.109, 2.165, 20.12], [2.751, 6.451, 17.725], [4.236, 8.909, 19.624], [5.964, 6.216, 18.393], [6.048, 7.424, 20.16], [4.379, 0.835, 21.916], [0.994, 8.924, 16.188], [0.677, 3.638, 19.572], [4.379, 9.87, 23.313], [0.879, 0.836, 21.917], [0.879, 4.617, 23.303], [7.894, 3.177, 19.582], [4.382, 8.615, 21.729], [5.836, 9.61, 17.073], [7.878, 4.615, 23.301], [4.101, 5.301, 18.912], [2.629, 0.52, 23.734], [8.123, 2.321, 17.799], [9.456, 9.883, 19.298], [1.032, 10.19, 17.838], [2.631, 7.205, 22.21], [9.626, 3.323, 23.676], [9.398, 4.525, 19.362], [0.985, 7.656, 17.962], [4.605, 3.484, 19.612], [0.818, 8.811, 19.592], [9.632, 8.576, 23.686], [7.89, 8.602, 19.624], [9.686, 7.495, 20.098], [9.694, 8.077, 15.856], [7.88, 6.091, 21.918], [9.628, 1.954, 22.205], [4.613, 7.727, 17.906], [9.631, 7.206, 22.211], [2.631, 5.764, 23.731], [2.672, 7.549, 19.925], [9.604, 2.041, 20.077], [2.505, 10.142, 19.963], [2.701, 2.477, 19.998], [2.63, 3.324, 23.669], [0.875, 3.363, 21.719], [9.63, 0.519, 23.738], [2.629, 1.952, 22.199], [7.879, 3.364, 21.716], [3.444, 5.26, 16.287], [9.629, 5.764, 23.731], [0.881, 6.088, 21.917], [0.805, 2.211, 18.189], [0.88, 8.614, 21.729], [9.601, 0.98, 17.99], [0.879, 9.87, 23.312], [6.13, 7.206, 22.209], [6.128, 3.322, 23.67], [2.545, 1.035, 18.45], [6.445, 4.583, 19.451], [5.148, 5.36, 14.145], [4.381, 6.088, 21.912], [2.629, 8.576, 23.683], [7.716, 1.7, 15.261], [9.687, 6.153, 17.659], [1.118, 1.454, 15.274], [3.34, 9.192, 13.589], [8.41, 9.949, 14.161], [2.511, 7.78, 15.94], [1.408, 5.054, 18.405], [8.229, 9.009, 15.649], [6.227, 9.713, 19.091], [0.774, 2.879, 14.264], [5.285, 3.476, 12.691], [6.538, 8.438, 15.572], [8.66, 8.031, 12.285], [5.348, 0.773, 15.987], [6.684, 6.907, 13.253], [2.7, 1.656, 16.191], [0.068, 7.186, 11.116]]}, "structure_after_r2SCAN": {"cell_angstrom": [10.5, 10.5, 29.0], "elements": "Si O O O O O Si Si Si O O Si O O O O Si O Si O O Si Si O O O Si O O Si O O Si Si O Si O Si O O Si Si Si O O O O O Si O O O O O O O O O Si O O O Si O Si O Si O O O Si O Hf Hf Hf O O O O O O O O O O O O Hf Hf Hf O O Hf Hf Hf O Hf Hf O Hf Hf O O O O O Hf O O O Hf Hf O Hf O O O Hf O Hf O O O O O O O O Hf O O O O O O Hf Hf Hf O Hf O O O O Sr Sr Al Sr O O O Al O O Sr O O O Sr O Sr", "tags": "11100010111010010101100000010100011110001100100101010010101101101001010122221122211221111112112221212121112211112111221221111222221221212221112211111111111111111", "positions_angstrom": [[8.452, 4.328, 11.239], [9.054, 5.235, 9.925], [4.159, 0.571, 9.807], [1.648, 9.165, 5.64], [3.771, 7.743, 5.262], [7.476, 1.032, 5.903], [0.446, 3.427, 12.746], [8.667, 5.42, 8.316], [7.631, 1.6, 11.502], [4.45, 0.942, 12.594], [3.758, 5.352, 11.18], [5.131, 8.196, 6.049], [1.568, 10.49, 14.796], [7.151, 5.95, 8.196], [3.136, 3.356, 7.206], [8.328, 0.154, 11.653], [9.757, 3.975, 6.294], [8.478, 2.792, 10.724], [4.71, 3.02, 7.178], [3.349, 2.743, 11.066], [1.96, 4.314, 9.399], [0.182, 9.459, 6.256], [2.316, 7.725, 5.959], [6.136, 0.165, 7.926], [9.752, 8.157, 5.919], [8.655, 4.036, 7.483], [6.038, 0.501, 6.366], [2.235, 0.27, 11.497], [9.465, 2.635, 5.489], [2.675, 4.196, 10.857], [4.958, 1.707, 6.24], [1.26, 6.576, 5.539], [10.224, 6.617, 6.104], [3.625, 1.098, 11.268], [4.895, 3.404, 15.415], [4.802, 5.094, 15.592], [-0.011, 0.237, 10.149], [5.891, 5.716, 7.208], [1.317, 1.88, 8.507], [0.708, 3.971, 7.011], [5.521, 1.169, 9.147], [3.596, 7.032, 11.44], [0.189, 0.71, 8.666], [9.818, 6.382, 7.675], [7.221, 2.197, 12.92], [0.458, 9.828, 7.832], [9.933, 0.17, 5.54], [7.139, 4.979, 11.817], [9.016, 1.282, 6.257], [1.536, 4.382, 11.99], [6.062, 6.858, 6.034], [0.305, 2.013, 11.978], [9.345, 1.273, 7.877], [4.539, 5.926, 8.099], [3.482, 7.585, 9.898], [2.402, 7.455, 7.569], [6.046, 5.546, 16.55], [9.585, 5.311, 5.366], [4.329, 2.194, 16.329], [2.222, 7.393, 12.184], [4.741, 8.423, 7.62], [0.073, 9.846, 12.558], [8.94, 9.63, 12.754], [5.104, 2.772, 8.722], [0.651, 0.492, 11.591], [5.697, 9.625, 5.543], [1.774, 3.389, 8.076], [9.628, 4.389, 12.447], [5.662, 4.224, 6.608], [4.804, 7.759, 12.164], [3.788, 7.325, 8.376], [6.488, 1.331, 10.392], [4.403, 4.879, 23.291], [7.903, 10.131, 23.309], [6.153, 2.214, 22.194], [7.903, 1.099, 21.917], [3.993, 10.397, 17.942], [7.92, 10.383, 16.961], [6.154, 8.837, 23.678], [4.404, 3.626, 21.706], [7.906, 8.881, 21.724], [7.674, 7.603, 18.065], [4.312, 2.606, 17.923], [6.151, 6.026, 23.724], [6.15, 0.78, 23.73], [10.107, 1.374, 16.043], [6.131, 2.422, 20.117], [2.774, 6.678, 17.734], [4.255, 9.158, 19.627], [5.992, 6.467, 18.349], [6.084, 7.651, 20.141], [4.403, 1.098, 21.909], [1.023, 9.141, 16.192], [0.705, 3.868, 19.574], [4.402, 10.133, 23.306], [0.902, 1.1, 21.91], [0.903, 4.88, 23.296], [7.921, 3.402, 19.563], [4.405, 8.878, 21.722], [5.846, 9.818, 17.083], [7.901, 4.878, 23.294], [4.142, 5.562, 18.908], [2.653, 0.783, 23.727], [8.158, 2.544, 17.779], [9.482, 10.126, 19.3], [1.059, 10.424, 17.837], [2.654, 7.469, 22.203], [9.649, 3.587, 23.67], [9.425, 4.75, 19.362], [1.026, 7.897, 17.964], [4.635, 3.734, 19.604], [0.84, 9.057, 19.592], [9.656, 8.839, 23.68], [7.912, 8.842, 19.619], [9.709, 7.743, 20.085], [9.727, 8.274, 15.867], [7.903, 6.354, 21.911], [9.652, 2.217, 22.198], [4.633, 7.98, 17.89], [9.654, 7.47, 22.204], [2.655, 6.027, 23.724], [2.699, 7.799, 19.924], [9.629, 2.274, 20.064], [2.524, 10.394, 19.977], [2.724, 2.733, 19.997], [2.654, 3.587, 23.662], [0.898, 3.627, 21.712], [9.654, 0.782, 23.731], [2.653, 2.216, 22.192], [7.902, 3.627, 21.709], [3.403, 5.448, 16.294], [9.653, 6.027, 23.724], [0.904, 6.352, 21.91], [0.837, 2.452, 18.184], [0.903, 8.877, 21.722], [9.643, 1.215, 17.988], [0.903, 10.134, 23.305], [6.154, 7.469, 22.202], [6.152, 3.585, 23.663], [2.566, 1.272, 18.466], [6.482, 4.802, 19.339], [5.018, 5.523, 14.083], [4.404, 6.352, 21.906], [2.653, 8.839, 23.676], [7.745, 1.843, 15.258], [9.723, 6.391, 17.692], [1.168, 1.643, 15.272], [3.382, 9.249, 13.619], [8.448, 10.122, 14.205], [2.536, 7.999, 15.921], [1.438, 5.299, 18.439], [8.24, 9.176, 15.681], [6.244, 9.947, 19.095], [0.845, 3.066, 14.244], [5.251, 3.555, 12.726], [6.541, 8.64, 15.575], [8.71, 8.076, 12.47], [5.38, 0.992, 15.999], [6.668, 7.004, 13.301], [2.732, 1.873, 16.195], [0.071, 6.906, 11.534]]}, "run_times": ["melt and quench of 2 cells with the learned potential PET-MAD, 64 runs (161 atoms): 2,512 to 5,317 s each on 4 vCPUs (AMD EPYC, Intel Xeon).", "r²SCAN relaxation, 128 runs (161 atoms): 124 to 1,238 s each on 16 vCPUs (AMD EPYC, Intel Xeon).", "HSE06 single point, 4 runs (161 atoms): 548 to 778 s each on 16 vCPUs (AMD EPYC, Intel Xeon)."]}